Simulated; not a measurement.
{"formula": "Rb2MoO2F4", "space_group": "Cmc2_1", "property": "refractive index and optical absorption", "method": {"name": "r²SCAN by independent particles, moved to HSE06's gap, without excitons, local fields, phonons or spin–orbit coupling", "program": "dft", "known_error": "In our tests on 54 crystals with direct gaps over 1.2 eV, it missed the refractive index measured below the gap by 3% on average, while Abbe numbers were about a quarter too high, and absorption near the edge was often only half the measured."}, "notes": ["The onsets share the error of HSE06's gap. In our tests on 35 oxides of early transition metals to which it gave over 4 eV, HSE06's gap was always wider than the measured one, mostly an edge of absorption, by 1.0 eV on average.", "Coordinates of k are in the reciprocal axes of the conventional cell.", "The remaining notes are on the crystal's structure and ground state.", "In a wide-gap oxide of Ti, V, Nb, Ta, Mo or W, the gap in r²SCAN is typically 0 to 15% below the measured edge of absorption, by our tests."], "structure": {"cell": {"a": 5.978, "b": 14.144, "c": 7.096}, "sites": [["Rb", "4a", 0, 0.0472, 0], ["Rb", "4a", 0, 0.2743, 0.4922], ["Mo", "4a", 0, 0.3839, 0.9791], ["O", "8b", 0.2243, 0.3801, 0.8273], ["F", "4a", 0, 0.2478, 0.024], ["F", "4a", 0, 0.4832, 0.5207], ["F", "8b", 0.2218, 0.3809, 0.1999]], "relaxed_in": "r²SCAN", "starting_structure": "a calculated one from the Materials Project"}, "values": {"refractive_index_at_long_wavelengths": 1.67, "electronic_permittivity": 2.79, "refractive_index_at_589_nm": 1.69, "refractive_index_at_589_nm_by_polarisation": {"along a": 1.8, "along b": 1.59, "along c": 1.69}, "birefringence_at_long_wavelengths": 0.197, "birefringence_at_589_nm": 0.217, "abbe_number": 38, "onset_of_direct_absorption_at_1_per_μm_eV": 5.52, "onset_above_band_gap_eV": 0.26, "onset_of_direct_absorption_at_10_per_μm_eV": 6.04, "direct_absorption_at_589_nm_per_μm": 0, "efficiency_of_an_ideal_solar_cell_0.5_μm_thick_by_direct_absorption_percent": 0.0}, "ground_state": {"method": "r²SCAN", "program": "dft", "energy_above_hull_meV_per_atom": 0, "magnetic_order": "none"}, "notes_on_the_results": {"notes": ["Every transition is moved up by 1.25 eV, which makes the least direct gap 5.26 eV, as in HSE06. That is also its band gap.", "The transition across r²SCAN's least direct gap, at a point near k = (0, 0.71, 0.31), is forbidden or nearly so: its Kane energy 2|p|²/m is under 0.01 eV. The first transition at that point whose mean Kane energy is 1 eV or more lies 0.80 eV higher.", "Some polarisation reaches 1 per μm at 5.29 eV, and each has done so by 5.51 eV. But they don't all reach it at once until 6.07 eV. By axis, it is first reached at 5.29 eV along a, 5.49 eV along b and 5.51 eV along c.", "Up to 12 eV, the mean ε₂, smoothed by 0.1 eV, has 7 peaks, of which the lowest in energy and the most prominent are 4.7 at 6.6 eV, 2.8 at 7.5 eV, 1.9 at 9.6 eV and 4.8 at 11.4 eV."]}, "run_times": {"this_property": ["HSE06 single point with band energies (18 atoms, 36 k-points, bands at 6 k-points): 35 s on 16 vCPUs (AMD EPYC).", "r²SCAN single point with independent-particle optics (18 atoms, 72 k-points, 36-point k-mesh for the optics, 143 bands, k·p interpolation between the k-points): 83 s on 4 vCPUs (Intel Xeon).", "r²SCAN single point with independent-particle optics (18 atoms, 72 k-points, 1 k-point for the optics, 44 empty bands): 75 s on 4 vCPUs (Intel Xeon).", "Together these used 20 vCPU-minutes."]}}